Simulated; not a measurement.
{"formula": "Dy2Mo3Si4", "space_group": "P2_1/c", "property": "surface energy and work function", "of": {"face": "(0 0 1)", "termination": "half a plane of Mo, with Dy at 0.40 Å beneath it as cut"}, "method": {"name": "r²SCAN on a slab", "program": "our DFT code", "known_error": "In our r²SCAN tests, work functions were 0.2 eV too low on average and up to 0.7 (37 faces of 16 crystals), and five elements' mean surface energies within 21% of measurement; compounds' are untested."}, "notes": ["The surface stress is rough: in our test on one face of a metal, it went from 0.8 to 1.9 N/m with the mesh and the thickness.", "The cut leaves half of one plane on each side, and a face that ends in a whole plane can have very different values.", "The slab is bare and stoichiometric. A learned potential (PET-OMat) chose its cut and starting positions, from which r²SCAN relaxed it. A reconstruction may have been missed, and no other thickness was tried.", "The remaining notes are on the crystal's structure and ground state.", "Dy is calculated as trivalent, with its 4f electrons held in the core, so their moment and levels are left out. Its PAW file is pslibrary's, regenerated with an added f projector that was set by agreement with VASP."], "caution": "The crystal's structure or ground state is in some doubt; see the notes after the results.", "values": {"surface_energy_J_per_m2": 2.2, "work_function_eV": 3.47, "tensile_surface_stress_averaged_over_directions_N_per_m": 2.2, "outer_atoms_move_out_from_slab_middle_A": {"Mo": -0.31}}, "structure": {"cell": {"a": 6.84, "b": 6.902, "c": 6.726, "beta": 108.89}, "sites": [["Dy", "4e", 0.3089, 0.1698, 0.4376], ["Mo", "2a", 0, 0, 0], ["Mo", "4e", 0.2498, 0.6628, 0.2513], ["Si", "4e", 0.0051, 0.6312, 0.8724], ["Si", "4e", 0.4099, 0.5451, 0.6313]], "relaxed_in": "r²SCAN", "starting_structure": "a calculated one from the Materials Project", "slab": {"atoms": 72, "thickness_A": 12.7, "surface_cell": {"a": 6.9, "b": 13.68, "gamma": 90.0}}}, "ground_state": {"method": "r²SCAN", "program": "our DFT code", "energy_above_hull_meV_per_atom": 5, "magnetic_order_without_4f_moments": "none"}, "notes_on_the_results": {"notes": ["The cut breaks 14.8 Mo–Si (2.57 to 2.69 Å), 12.7 Dy–Mo (3.23 to 3.28 Å), 12.7 Dy–Si (2.84 to 3.04 Å), 6.4 Dy–Dy (3.41 to 3.54 Å), 4.2 Mo–Mo (2.97 to 3.05 Å) and 4.2 Si–Si (2.51 to 2.54 Å) bonds per nm², for the two new faces together.", "Another cut of this face gives 2.22 J/m², as the mean of its two sides.", "The remaining notes are on the crystal's structure and ground state.", "The crystal lies 5 meV per atom above another structure of this formula, one built by analogy with a form of Lu₂Mo₃Si₄, in space group Pnma."]}, "run_times": {"this_property": ["The learned potential PET-OMat, first guess at the structure, which DFT may not use (18 atoms): 12 s on 4 vCPUs (AMD EPYC).", "The learned potential PET-OMat, screening and relaxations of candidate slabs, 3 runs (at most 112 atoms): from 72 s (1 face) to 6.3 min (15 faces) on 16 vCPUs (AMD EPYC), summing to 9.0 min.", "Our DFT code, r²SCAN relaxation in a fixed cell, 4 runs (cell with vacuum): from 38 s (36 atoms, 36 k-points, 6 steps) to 3.4 min (36 atoms, 36 k-points, 7 steps) on 16 vCPUs, summing to 7.0 min.", "Our DFT code, r²SCAN single point, 8 runs: from 22 s (18 atoms, 720 k-points) to 3.7 min (36 atoms, 64 k-points, cell with vacuum) on 16 vCPUs, summing to 11 min.", "Together these used 7.1 vCPU-hours.", "These runs were for 4 cuts of its faces together."]}}